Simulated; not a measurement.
{"formula": "Na2Zn2O3", "space_group": "P4_32_12", "property": "lattice thermal conductivity", "of": {"temperature_K": 300}, "method": {"name": "the phonons' Boltzmann equation with three-phonon, four-phonon and isotope scattering, and wave-like tunnelling between branches, on forces from r²SCAN", "program": "The DFT code, phono3py 4.13 and FourPhonon 1.3, with our own scripts for the force constants", "known_error": "In our test of r²SCAN near 300 K on 44 crystals that are bonded in three dimensions, it lay typically 13% above single crystals' measured values and 50% above polycrystals', and one in ten was off by a factor of 2."}, "notes": ["The crystal is taken as perfectly ordered, and any mixing of its elements on one kind of site, as in a solid solution, would usually lower the conductivity, and greatly if their masses differ widely.", "The conductivity is a mean over directions, for the perfect lattice as it is at 0 K, whether or not that survives to this temperature.", "The force constants were fitted to the forces in 50 randomly displaced supercells, with Born charges found by perturbation theory with r²SCAN.", "The strongest bonds set the cubic forces' share, which says little of a loosely held atom.", "The carriers' medians are weighted by the heat that each mode carries, and that of the free path needn't be the product of the other two. These medians follow whichever modes still carry the heat, so more scattering can raise them.", "Branches are counted from the lowest at each wavevector.", "The phonons' mesh has 245 wavevectors, and a listed mode's share of the heat is that of all its equivalent wavevectors together. The modes nearest Γ also stand for the longer waves that the mesh misses, so their shares, and those of the lowest frequencies, depend on the mesh.", "Tunnelling between branches is in the conductivity, and is left out of the shares of the heat and of the medians.", "An element's sites are numbered in the order in which the structure lists them.", "Wavevectors q are in the reciprocal axes of the conventional cell.", "The remaining notes are on the crystal's structure and ground state.", "The gap of an oxide of Zn, Cd, In or tetravalent Sn in r²SCAN is often half the real one."], "values": {"conductivity_W_per_m_K": 3.7, "conductivity_by_axis_W_per_m_K": {"a": 3.7, "b": 3.7, "c": 3.6}, "isotopically_pure_conductivity_W_per_m_K": 3.7, "conductivity_in_100_nm_grains_W_per_m_K": 2.7, "frequency_below_which_heat_is_carried_in_100_nm_grains_cm-1": {"50%": 60, "90%": 174}, "percent_of_heat_by_the_lowest_three_branches_in_100_nm_grains": 66, "lattice_thermal_diffusivity_mm2_per_s": 1.3, "isochoric_heat_capacity_MJ_per_m3_K": 2.77, "heat_carriers": {"median_free_path_nm": 35, "median_speed_km_per_s": 2.6, "median_lifetime_ps": 10, "percent_of_heat_capacity_that_carries_half_the_heat": 0.54}, "frequency_below_which_heat_is_carried_cm-1": {"50%": 50, "90%": 144}, "percent_of_heat_by_frequency_cm-1": {"0 to 40": 32, "40 to 60": 31, "60 to 80": 15, "80 to 100": 8, "100 to 120": 2, "120 to 140": 1, "140 to 160": 2, "160 to 180": 2, "180 to 200": 2, "over 200": 5}, "percent_of_heat_by_branch": {"1": 24, "2": 31, "3": 21, "4": 7, "5": 3, "6": 1, "7 to 84": 14}, "modes_that_carry_the_most_heat": [{"branch": 3, "at": "q = (1/7, 0, 0)", "equivalent_wavevectors": 4, "frequency_cm-1": 42, "speed_km_per_s": 5.3, "lifetime_ps": 22, "percent_of_heat": 7.2}, {"branch": 2, "at": "q = (1/7, 0, 0)", "equivalent_wavevectors": 4, "frequency_cm-1": 23, "speed_km_per_s": 3.0, "lifetime_ps": 48, "percent_of_heat": 5.1}, {"branch": 3, "at": "q = (1/7, 0, 1/5)", "equivalent_wavevectors": 8, "frequency_cm-1": 58, "speed_km_per_s": 4.9, "lifetime_ps": 8.7, "percent_of_heat": 4.1}, {"branch": 2, "at": "q = (1/7, 0, 1/5)", "equivalent_wavevectors": 8, "frequency_cm-1": 29, "speed_km_per_s": 2.7, "lifetime_ps": 26, "percent_of_heat": 3.6}, {"branch": 1, "at": "q = (1/7, 0, 1/5)", "equivalent_wavevectors": 8, "frequency_cm-1": 27, "speed_km_per_s": 2.5, "lifetime_ps": 26, "percent_of_heat": 3.4}, {"branch": 2, "at": "q = (1/7, 1/7, 1/5)", "equivalent_wavevectors": 8, "frequency_cm-1": 37, "speed_km_per_s": 2.8, "lifetime_ps": 23, "percent_of_heat": 3.2}, {"branch": 1, "at": "q = (1/7, 0, 0)", "equivalent_wavevectors": 4, "frequency_cm-1": 20, "speed_km_per_s": 2.6, "lifetime_ps": 38, "percent_of_heat": 3.1}, {"branch": 1, "at": "q = (0, 0, 1/5)", "equivalent_wavevectors": 2, "frequency_cm-1": 21, "speed_km_per_s": 3.0, "lifetime_ps": 53, "percent_of_heat": 2.5}], "heat_capacity_weighted_anharmonic_linewidth_percent_of_frequency": 3.5, "cubic_forces_at_classical_thermal_displacements_percent_of_harmonic": 24, "four_phonon_percent_of_heat_carrying_phonons_scattering": 10, "tunnelling_percent_of_conductivity": 17}, "structure": {"cell": {"a": 6.16, "c": 9.347}, "sites": [["Na", "8b", 0.0332, 0.2442, 0.3544], ["Zn", "8b", 0.0438, 0.2453, 0.8858], ["O", "4a", 0.6769, 0.6769, 0], ["O", "8b", 0.0122, 0.7419, 0.594]], "relaxed_in": "r²SCAN", "starting_structure": "a calculated one from the Materials Project"}, "ground_state": {"method": "r²SCAN", "program": "dft", "energy_above_hull_meV_per_atom": 0, "magnetic_order": "none"}, "notes_on_the_results": {"notes": ["The conductivity would be 9% higher without four-phonon scattering, and 1% lower in the relaxation-time approximation.", "Our own correction for the longest sound waves, which phono3py's mesh samples poorly, gives 15% of the conductivity.", "The grains' walls are taken to scatter every phonon. The conductivity in grains includes 0.62 W/(m K) of tunnelling, which was calculated again with the walls' scattering added to the modes' widths.", "Tunnelling isn't calculated again for the mean values without four-phonon scattering and with one isotope of each element, but is held at 0.62 W/(m K).", "By the fitted force constants, the lowest optical mode at Γ is 65 cm⁻¹, moving the atoms mostly perpendicular to c, with 46% of its kinetic energy on Zn, 34% on Na and 20% on O (19% on O2); and the lowest mode of the waves that double the cell, at Z, is 49 cm⁻¹, moving the atoms mostly perpendicular to c, with 60% of its kinetic energy on Zn, 20% on Na and 20% on O (12% on O2). A mode can be low because its atoms are heavy, so these shares needn't show which atom is held most loosely.", "A separate calculation of its harmonic spectrum, by frozen waves, found no imaginary mode at its own wavevectors."]}, "run_times": {"this_property": ["Drawing of randomly displaced supercells: 3 s on 4 vCPUs (Intel Xeon).", "r²SCAN single point, 22 runs: from 12 s (112 atoms, 4 k-points) to 60 s (140 atoms, 12 k-points) on 16 vCPUs (AMD EPYC), summing to 9.5 min.", "r²SCAN single point, 32 runs: from 28 s (112 atoms, 4 k-points) to 3.2 min (140 atoms, 6 k-points) on 4 vCPUs, summing to 40 min.", "r²SCAN DFPT permittivity and Born charges with their ground state (28 atoms, 36 k-points, further k-points of its own for the field's response): 62 s on 16 vCPUs (AMD EPYC).", "phono3py and FourPhonon, phonon Boltzmann transport with three-phonon scattering and randomly sampled four-phonon processes, after a fit of force constants to given forces (28 atoms, 245 three-phonon q-points): 7.0 min on 16 vCPUs (Intel Xeon).", "Together these used 7.3 vCPU-hours."]}}